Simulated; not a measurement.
{"material": "perovskite SrZrO₃ with 1 Sc for Zr and 1 Ta for Zr in 8 formula units, in the lowest arrangement found, stress-free", "wanted": "its permittivity, soft modes and gap, as a capacitor's dielectric", "series": ["perovskite SrMO₃ with 1 Sc for M and 1 Ta for M in 8 formula units, in the lowest arrangement found, stress-free: M changes", "perovskite AZrO₃ with 1 Sc for Zr and 1 Ta for Zr in 8 formula units, in the lowest arrangement found, stress-free: A changes", "perovskite SrZrO₃ with 1 M for Zr and 1 Ta for Zr in 8 formula units, in the lowest arrangement found, stress-free: M changes", "perovskite SrZrO₃ with 1 Sc for Zr and 1 M for Zr in 8 formula units, in the lowest arrangement found, stress-free: M changes", "perovskite SrZrO₃ with 1 Sc for Zr in 8 formula units, made neutral, in the lowest arrangement found, stress-free: what makes it neutral changes"], "method": "Plane-wave PAW DFT in VASP 6.6.1 (a patched build, r10), at 0 K and without spin, in a neutral periodic cell, Sr₈Zr₆ScTaO₂₄. It has a cutoff of 600 eV, mostly the GW potentials, a correction for Pulay stress, and 8 k-points, moved a quarter of a step off Γ. The learned potential PET-MAD relaxed all 3 distinct arrangements of the added and missing atoms. It then searched for distortions from 40 shaken starts, and PBEsol relaxed its lowest 3 minima and went on from the lowest. As the cell repeats, its added Ta and Sc atoms form endless rows of sites under 4 Å apart. Each functional relaxed the atoms and the lattice itself, and went on downhill wherever a vibration at Γ was unstable, alone or with a strain, whose stiffness was taken from the learned potential. So only distortions with this cell's period were tried. Force constants are by central differences: along all 117 directions in PBEsol, and along the soft and polar ones (20 in r²SCAN+rVV10 and 22 in the LDA) in the others, with PBEsol's between the rest. Optical permittivities and Born charges are by perturbation theory, which VASP doesn't have for meta-GGAs. So each permittivity that is labelled r²SCAN+rVV10 has that functional's structure and forces, but PBEsol's optical part and Born charges on that structure. For fields of 1 MV/cm, the atoms are relaxed at fixed strain under the field's forces on their zero-field Born charges, with the symmetry that the field leaves. Gaps are on a finer mesh through Γ. A hybrid's is for the r²SCAN+rVV10 structure, as PBEsol's gap there plus the hybrid's change from it on a coarse mesh. The dielectric-dependent hybrid is PBE0 with its share of exact exchange set to 1 over PBEsol's mean optical permittivity there.", "definitions": "Permittivities are relative and at fixed strain, for one domain with classical ions at 0 K, and have no part from moving walls, hopping defects or carriers. a, b and c are the conventional axes of the ideal perovskite structure, as this cell deforms them. Where it shears them, values along a, b and c are along the three perpendicular directions that lie nearest to them. A mean is a third of the trace. A numerical range is for every force constant being 0.1 eV/Å² stiffer or softer, and a permittivity is given as over a value where a direction that carries a dipole is too flat to resolve. The permittivity between two fields is the change in electric displacement over the change in field, each applied to the relaxed cell. An axis's soft mode is the lowest transverse vibration that gives at least a tenth of the ions' permittivity along it, or else the one that gives most. Where several give about a tenth, a slight change in the forces can change which that is. A negative frequency is an imaginary one. A polar distortion is one that allows a polarisation which the ions on their ideal sites wouldn't, and may be only a dopant's off-centring. Shifts are from the nearest ideal sites, less the anions' mean shift. Their polarisation has no part from the electrons, and includes that of the atoms that move around a dopant or vacancy, which isn't ferroelectricity. Space groups hold within 0.012 Å, and coordinations are Hoppe's effective ones. A cell's framework is the bonds of the cations on Zr's sites, up to 1.3 times each one's mean length. The cell counts as its phase while it keeps most of the ideal framework's bonds, gains few others, and keeps roughly its shape, so it may be tilted, distorted, or rebuilt around a dopant.", "known_errors": ["Against measurements, where the first method is judged by marks that were set beforehand. In these checks alone, a cell with any polar distortion counts as having a 1/ε of 0, since none of the measured crystals is ferroelectric.", "1/ε of zirconates, hafnates, scandates and like perovskites at room temperature, in r²SCAN+rVV10, PBEsol and the LDA: 22 values are off by a mean 10%, 13% and 11%, or with signs −2.5%, −8% and −2.3% (mark 20%). That passes.", "1/ε between undoped oxides or their axes, in r²SCAN+rVV10, PBEsol and the LDA: 20 changes are off by 23%, 24% and 26% of their mean size (mark 50%); the sign is right in 20, 20 and 20 of 20 (mark 80%). That passes. Scored again afterwards, with each polar cell's own permittivity: 20 changes are off by 24%, 26% and 26% of their mean size; the sign is right in 20, 19 and 20 of 20.", "1/ε with doping or alloying, in rutile, perovskites and MgO, where Al in rutile has only a sign, in r²SCAN+rVV10, PBEsol and the LDA: 7 changes are off by 132%, 122% and 136% of their mean size (mark 50%); the sign is right in 8, 5 and 7 of 10 (mark 80%). That misses. Scored again afterwards, with each polar cell's own permittivity: 7 changes are off by 62%, 72% and 63% of their mean size; the sign is right in 8, 6 and 7 of 10.", "The permittivity in a field has no check against measurements for such oxides.", "Undoped oxides' soft modes at room temperature, in r²SCAN+rVV10, PBEsol and the LDA: 11 values are off by a mean 17%, 27% and 15%, or with signs −14%, −27% and −9% (mark 15%). That misses.", "Undoped oxides' lattice constants at room temperature, in r²SCAN+rVV10, PBEsol and the LDA: 12 values are off by a mean 0.2%, 0.3% and 1.2%, or with signs −0.2%, −0.3% and −1.2% (mark 0.5%). That passes.", "Undoped oxides' optical permittivity, which for the first method is PBEsol's on its structure, in r²SCAN+rVV10, PBEsol and the LDA: 7 values are off by a mean 15%, 16% and 15%, or with signs 15%, 16% and 15% (mark 10%). That misses.", "Undoped oxides' gaps, mostly optical ones, in HSE06, the dielectric-dependent hybrid, r²SCAN+rVV10, PBEsol and the LDA: 18 values are off by a mean 8%, 6%, 29%, 42% and 40%, or with signs −2.6%, 3.0%, −29%, −42% and −40% (mark 10%); 11 changes are off by 38%, 20%, 38%, 48% and 43% of their mean size (mark 50%); the sign is right in 10, 11, 10, 9 and 10 of 11 (mark 80%). That passes.", "A ferroelectric cell's permittivity is that of one frozen domain. So a dopant or strain that makes it more polar can lower it here, and yet raise it at room temperature, by bringing the Curie point nearer. No such permittivity has a check against measurements.", "A finer k-mesh moved a soft mode's force constant by up to 0.1 eV/Å² in rutile, anatase and SrTiO₃, which is about 3% of a permittivity of 100, and 30% of one of 1,000. Equivalent axes can differ by as much. Four cases were repeated whole on finer meshes, which moved their gaps by under 1%.", "In the first 63 repeats in Quantum ESPRESSO, with other potentials, PBEsol's 1/ε differed by a median 3%. Soft crystals differed more: KTaO₃'s permittivity was about 330 here and 2,500 there, and BaO's 109 and 75.", "A doped cell is one arrangement, and not an average over them. So the arrangement, and the cell's shape, can decide the sign of a change, and of a trend with the share.", "The learned potential slightly favours polar forms. Of the first 135 cells that were searched again from another seed, two ended lower, by 1 and 4 meV per formula unit. "], "static_permittivity_along_a_b_c": {"r²SCAN+rVV10": [35.8, 35.0, 36.6], "PBEsol": [39.2, 38.5, 38.8], "LDA": [33.2, 34.8, 34.4]}, "mean_static_permittivity": {"r²SCAN+rVV10": 35.8, "PBEsol": 38.8, "LDA": 34.1}, "principal_static_permittivities": {"r²SCAN+rVV10": [33.5, 35.0, 39.0], "PBEsol": [36.5, 38.8, 41.2], "LDA": [32.1, 34.4, 35.9]}, "optical_permittivity_along_a_b_c": {"PBEsol on the r²SCAN+rVV10 structure": [4.7, 4.66, 4.69], "PBEsol": [4.71, 4.66, 4.7], "LDA": [4.71, 4.67, 4.7]}, "along a (the most polarisable axis in PBEsol)": {"static_permittivity's_numerical_range": {"r²SCAN+rVV10": [35.0, 36.7], "PBEsol": [38.2, 40.3], "LDA": [32.5, 34.0]}, "permittivity_between_fields_of_±1_MV_per_cm": {"r²SCAN+rVV10": 35.6, "PBEsol": 38.9, "LDA": 33.1}, "polarisation_gained_in_each_field_uC_per_cm2": {"r²SCAN+rVV10": [3.06, 3.06], "PBEsol": [3.36, 3.36], "LDA": [2.84, 2.84]}, "energy_stored_in_each_field_J_per_cm3": {"r²SCAN+rVV10": [1.52, 1.52], "PBEsol": [1.64, 1.64], "LDA": [1.42, 1.42]}}, "soft_mode_along_a_b_c_per_cm": {"r²SCAN+rVV10": [160, 227, 142], "PBEsol": [153, 117, 139], "LDA": [161, 126, 156]}, "its_share_of_the_ions'_permittivity": {"r²SCAN+rVV10": [0.17, 0.18, 0.12], "PBEsol": [0.18, 0.13, 0.09], "LDA": [0.2, 0.13, 0.15]}, "the_cell's_lowest_and_highest_optical_vibration_per_cm": {"PBEsol": [69, 797]}, "gap_eV": {"r²SCAN+rVV10": 3.84, "PBEsol": 3.31, "LDA": 3.29, "HSE06": 4.92, "dielectric-dependent hybrid": 5.34}, "dielectric-dependent_hybrid's_share_of_exact_exchange": 0.213, "space_group": {"r²SCAN+rVV10": "P-1", "PBEsol": "P-1", "LDA": "P-1"}, "a_b_c_A": {"r²SCAN+rVV10": [4.084, 4.079, 4.082], "PBEsol": [4.075, 4.068, 4.073], "LDA": [4.041, 4.032, 4.039]}, "angles_deg": {"r²SCAN+rVV10": [90.0, 90.3, 90.0], "PBEsol": [90.0, 90.5, 90.0], "LDA": [90.0, 90.5, 90.1]}, "volume_per_formula_unit_A3": {"r²SCAN+rVV10": 67.99, "PBEsol": 67.51, "LDA": 65.8}, "mean_polar_shift_of_Zr_along_a_b_c_A": {"r²SCAN+rVV10": [0.0, 0.0, 0.0], "PBEsol": [0.0, 0.0, 0.0], "LDA": [0.0, 0.0, 0.0]}, "mean_angle_at_the_anions_that_join_octahedra_deg": {"r²SCAN+rVV10": 156.9, "PBEsol": 156.2, "LDA": 155.3}, "what_explains_them_in_r²SCAN+rVV10": {"by_element": {"Sr": {"mean_bond_A": 2.679, "shortest_bond_A": 2.495, "coordination": 8.0, "largest_shift_A": 0.21, "mean_PBEsol_born_charge_along_a_b_c_e": [2.52, 2.47, 2.51]}, "Zr": {"mean_bond_A": 2.093, "shortest_bond_A": 2.069, "coordination": 6.0, "largest_shift_A": 0.0, "mean_PBEsol_born_charge_along_a_b_c_e": [5.92, 5.96, 5.94]}, "Ta": {"mean_bond_A": 1.996, "shortest_bond_A": 1.975, "coordination": 6.0, "largest_shift_A": 0.0, "mean_PBEsol_born_charge_along_a_b_c_e": [7.19, 6.76, 7.05]}, "Sc": {"mean_bond_A": 2.103, "shortest_bond_A": 2.08, "coordination": 5.9, "largest_shift_A": 0.0, "mean_PBEsol_born_charge_along_a_b_c_e": [4.67, 4.51, 4.61]}, "O": {"largest_shift_A": 0.49, "mean_PBEsol_born_charge_along_a_b_c_e": [-2.82, -2.78, -2.81]}}, "framework's_bonds": {"ideal": 48, "lost": 0, "new": 0}, "valence_edge": {"over_the_mean_potential_at_the_oxygen_cores_eV": 121.65, "elements'_shares": {"O": 0.94}}, "conduction_edge": {"over_the_mean_potential_at_the_oxygen_cores_eV": 125.49, "elements'_shares": {"Zr": 0.47, "Ta": 0.4, "O": 0.08}}}, "changes": {"from": "perovskite SrZrO₃, stress-free", "1000 over the mean static permittivity": {"r²SCAN+rVV10": -1.2, "PBEsol": -1.0, "LDA": -1.2, "methods_agree_on_the_sign": "yes"}, "the permittivity between fields of ±1 MV/cm along the most polarisable axis": {"r²SCAN+rVV10": -0.3, "PBEsol": -0.5, "LDA": -2.0, "methods_agree_on_the_sign": "too close to tell"}, "the gap, in eV": {"r²SCAN+rVV10": -0.46, "PBEsol": -0.45, "LDA": -0.51, "HSE06": -0.43, "dielectric-dependent hybrid": -0.43, "methods_agree_on_the_sign": "yes"}}, "r²SCAN+rVV10_structure": {"cell_A": [[8.167, -0.003, -0.022], [-0.003, 8.158, 0.001], [-0.022, 0.001, 8.163]], "fractional_positions": {"Sr": "0.9845 0.9952 0.0079; 0.9949 0.9931 0.5195; 0.0195 0.5066 0.9851; 0.0152 0.5045 0.4859; 0.4848 0.9955 0.0141; 0.4805 0.9934 0.5149; 0.5051 0.5069 0.9805; 0.5155 0.5048 0.4921", "Zr": "0.2500 0.2500 0.2500; 0.2500 0.7500 0.2500; 0.7500 0.2500 0.2500; 0.7500 0.2500 0.7500; 0.7500 0.7500 0.2500; 0.7500 0.7500 0.7500", "Ta": "0.2500 0.2500 0.7500", "Sc": "0.2500 0.7500 0.7500", "O": "0.2820 0.2819 0.9918; 0.0012 0.2946 0.2167; 0.2160 0.0019 0.2096; 0.2180 0.2181 0.5082; 0.0081 0.2189 0.7817; 0.2842 0.0116 0.7742; 0.2845 0.7171 0.0005; 0.9995 0.7073 0.2153; 0.2840 0.4981 0.2904; 0.2155 0.7829 0.4995; 0.9997 0.7811 0.7840; 0.2158 0.4884 0.7258; 0.7182 0.2045 0.9986; 0.4988 0.2054 0.2833; 0.8016 0.0004 0.2813; 0.7818 0.2955 0.5014; 0.4919 0.2811 0.7183; 0.7280 0.0019 0.7004; 0.7159 0.7931 0.0004; 0.5005 0.7927 0.2847; 0.6984 0.4996 0.2187; 0.7841 0.7069 0.4996; 0.5003 0.7189 0.7160; 0.7720 0.4981 0.7996"}}, "run_times": ["a search with the learned potential PET-MAD (40 atoms): 175 s on 16 vCPUs (AMD EPYC).", "PBEsol relaxation in VASP, 4 runs (40 atoms): 208 to 713 s each on 32 vCPUs (AMD EPYC, Intel Xeon).", "PBEsol forces on displaced atoms in VASP, 8 runs (40 atoms): 1,245 to 2,149 s each on 32 vCPUs (AMD EPYC, Intel Xeon).", "r²SCAN+rVV10 relaxation in VASP (40 atoms): 1,270 s on 32 vCPUs (AMD EPYC).", "PBEsol permittivity and Born charges by perturbation theory in VASP, 2 runs (40 atoms): 1,942 to 2,107 s each on 32 vCPUs (Intel Xeon).", "r²SCAN+rVV10 forces on displaced atoms in VASP, 8 runs (40 atoms): 680 to 6,498 s each on 32 vCPUs (AMD EPYC, Intel Xeon).", "r²SCAN+rVV10 relaxation under constant forces in VASP (40 atoms): 1,482 s on 32 vCPUs (Intel Xeon).", "r²SCAN+rVV10 levels on a fine mesh in VASP (40 atoms): 896 s on 32 vCPUs (Intel Xeon).", "PBEsol relaxation under constant forces in VASP (40 atoms): 292 s on 32 vCPUs (Intel Xeon).", "PBEsol levels on a fine mesh in VASP, 2 runs (40 atoms): 711 to 798 s each on 32 vCPUs (AMD EPYC).", "LDA relaxation in VASP (40 atoms): 679 s on 32 vCPUs (AMD EPYC).", "LDA forces on displaced atoms in VASP, 5 runs (40 atoms): 208 to 1,343 s each on 32 vCPUs (AMD EPYC, Intel Xeon).", "LDA permittivity and Born charges by perturbation theory in VASP (40 atoms): 1,621 s on 32 vCPUs (AMD EPYC).", "LDA relaxation under constant forces in VASP (40 atoms): 355 s on 32 vCPUs (AMD EPYC).", "LDA levels on a fine mesh in VASP (40 atoms): 734 s on 32 vCPUs (AMD EPYC).", "HSE06 single point in VASP (40 atoms): 2,790 s on 32 vCPUs (AMD EPYC).", "dielectric-dependent hybrid single point in VASP (40 atoms): 1,550 s on 32 vCPUs (Intel Xeon)."]}